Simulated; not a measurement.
{"property": "hyperfine couplings of a paramagnetic defect, as ESR and ENDOR would see them", "host": "cubic BN", "formula": "BN", "defect": "Si on a site of B next to a vacancy of B", "symbol": "Si_B–v_B", "charge": -1, "spin_S": "1/2", "method": "Every coupling is calculated by DFT, and not measured, in the plane-wave PAW program VASP 6.6.1 (a patched build), with the tensors as in Szász, Hornos, Marsman and Gali (Phys. Rev. B 88, 075202). Each is under its method's name: the screened hybrid HSE06; DD-PBE0, an unscreened hybrid with a share of 1/ε∞ = 0.224 of exact exchange (with ε∞ from r²SCAN in our DFT code); the meta-GGA r²SCAN; or the GGA PBEsol. With less exact exchange a trapped carrier tends to spread further. The cell has 216 sites, on r²SCAN's lattice from our DFT code, with the Γ point alone, a cutoff of 400 eV and the PAW files B, N and Si_GW. The starting structure and the spin came from an earlier search over sites, shapes and spins, in r²SCAN and HSE06 in our DFT code. HSE06 relaxed it at that spin, aiming at forces under 0.05 eV/Å. Each method was then made self-consistent at that one structure and spin, from HSE06's orbitals. The contact term includes VASP's perturbative term for the core's polarisation at B and N, which VASP finds with a GGA's potential in every method. It leaves out the frozen core's polarisation at Si. The calculation is scalar-relativistic, with no spin–orbit coupling, and so has no g shift and no orbital term. It has no vibrations either. Nuclear spins, moments and abundances are from EasySpin's table, after Stone (IAEA INDC(NDS)-0658 and 0650).", "lab_check": "For nuclei other than transition-metal guests' own, the method passed its check against 73 measured couplings of 45 centres: HSE06's median error in a coupling's size was 7%, with 65 within 30%. DD-PBE0's was 7%, r²SCAN's 10% and PBEsol's 19%. HSE06's median error in 16 measured quadrupole couplings' sizes was 8%, and 58 of 71 centres had the point group of their source's model. Signs weren't checked, and many of the measured values were read from abstracts or from others' tables. Another 8 measured centres have no finished calculation.", "known_error": "In tests in HSE06 on a few centres, the largest coupling of the atom with the most spin changed by up to 7% in a cell twice as large (5 centres, in SiC, AlN, Si₃N₄ and HfO₂), by up to 3% with a higher cutoff and finer grids (9 centres), and by under 1% when relaxed further (10). In the first two of those tests, weaker couplings changed by up to 11% and 6%. All of those were at the Γ point. For five more centres in smaller cells of InGaZnO₄, In₂O₃ and ZnO, three of them at a mean-value point, the higher cutoff and finer grids changed none by over 4%. In narrower gaps the spin reaches further, and the errors are larger: for Se⁺ in Si, in PBEsol, 512 sites on a mesh changed the nearest Si's coupling by about 20%, and a weaker one by over a factor of two. Each PAW file was tested on a few small radicals or free ions, against all-electron X2C in PySCF in the same functional, with the coupling's operator by our own code. Each isotope below has VASP's error in a for the worst test with s-like spin, and for the worst with pure p or d spin, whose a comes from polarisation alone, where there was such a test. Those errors are percentages of the all-electron HSE06 value, and a positive one lies on the side away from zero. With p or d spin, much of r²SCAN's and PBEsol's difference from HSE06 in a is this error in the core's treatment, so b and the atoms' spins compare the functionals more fairly. The field gradients weren't tested in that way. Quadrupole couplings of B, Zn, Ga, Ge and In may be somewhat off. Searching 61 defects again, with three times the random moves, found a lower state at 7 of their 183 stable charges (4%).", "definitions": "Couplings are for H = S·A·I, with the state's whole spin S, and include the sign of the isotope's magnetic moment. The isotropic part a is the contact term. The axial part b is half of the dipolar principal value of largest size, so an axial tensor has a + 2b along its axis and a − b across it. At g = 2, 28.0 MHz splits a line by 1 mT. Vzz is the electric field gradient's principal value of largest size, and η is |Vxx − Vyy|/|Vzz|. In the methods other than HSE06, b and Vzz are from the principal values whose axes lie nearest to HSE06's. An atom's spin is the net spin, in electrons, of all the space that is nearer to it than to any other atom, so a vacancy's is shared among its neighbours. The parts by angular momentum are those within its PAW sphere, which misses much of a diffuse orbital and can take in some of a neighbour's. Places are in Å from the defect's middle. They and the axes are in the Cartesian frame of the primitive cell below. A small v is a vacancy.", "structure_in_HSE06": {"in_words": "One Si lies on a 4-fold site of B, with 4 N at 1.62 to 1.74 Å. A 4-fold site of B is empty, 2.43 Å from the Si.", "atoms_as_element_x_y_z_spin": ["Si -0.86 -0.86 0.01 0.00", "N -0.01 -0.01 1.09 0.03", "N -1.91 0.03 -0.98 0.00", "N 0.03 -1.91 -0.98 0.00", "N 1.85 -0.12 -0.98 0.04", "N -0.12 1.85 -0.98 0.04", "N 1.86 1.86 1.00 0.71", "N -1.90 -1.90 0.94 0.00"]}, "spin_on_all_atoms_by_element": {"HSE06": {"B": -0.02, "N": 1.01, "Si": 0.0}, "DD-PBE0": {"B": -0.01, "N": 1.01, "Si": 0.0}, "r²SCAN": {"B": -0.03, "N": 1.02, "Si": 0.0}, "PBEsol": {"B": 0.02, "N": 0.98, "Si": 0.0}}, "isotopes": {"²⁹Si": {"I": "1/2", "γ/2π_MHz/T": -8.465, "natural_abundance_percent": 4.6832, "tests_on_radicals": {"with s-like spin": {"all_electron_a_in_HSE06_MHz": -416, "VASP's_error_percent": {"HSE06": 1, "r²SCAN": -5, "PBEsol": 2}}, "with pure p spin": {"all_electron_a_in_HSE06_MHz": -145, "VASP's_error_percent": {"HSE06": 3, "r²SCAN": -15, "PBEsol": 8}}, "VASP's_error_in_b_in_HSE06_percent": -1}}, "¹⁴N": {"I": "1", "γ/2π_MHz/T": 3.078, "Q_barn": 0.02044, "natural_abundance_percent": 99.632, "tests_on_radicals": {"with s-like spin": {"all_electron_a_in_HSE06_MHz": 127, "VASP's_error_percent": {"HSE06": 2, "r²SCAN": 13, "PBEsol": 5}}, "with pure p spin": {"all_electron_a_in_HSE06_MHz": 26.2, "VASP's_error_percent": {"HSE06": 6, "r²SCAN": 67, "PBEsol": 22}}, "VASP's_error_in_b_in_HSE06_percent": 3}}, "¹¹B": {"I": "3/2", "γ/2π_MHz/T": 13.663, "Q_barn": 0.04059, "natural_abundance_percent": 80.1, "tests_on_radicals": {"with s-like spin": {"all_electron_a_in_HSE06_MHz": 375, "VASP's_error_percent": {"HSE06": 1, "r²SCAN": 2, "PBEsol": 4}}, "with pure p spin": {"all_electron_a_in_HSE06_MHz": -22.0, "VASP's_error_percent": {"HSE06": 99, "r²SCAN": -81, "PBEsol": 5}}, "VASP's_error_in_b_in_HSE06_percent": 2}}}, "about_the_shells": "No symmetry was imposed on the runs. The approximate point group has those of the crystal's operations that keep the nearby atoms within 0.07 Å (0.2 Å in a flexible network, if its bonds match), and the main spins and their couplings within 15%, in HSE06 or on a mesh if one was run. Spins and tensors are averaged over it, since the supercell and its k-point often have less symmetry than the defect. Where they split like nuclei by more than that, the group found is too low. A shell is the nuclei of one element that lie about as far from the defect's middle and whose principal values match within about 5% of the largest, by symmetry or by chance. Its values are their mean, and its place, neighbours and axis are those of one of them. Only the defect's own atoms, those with the most spin and the most strongly coupled are given, and none that lies nearly as close to the defect's image in the next cell. The values are for one frozen structure, whose spin can be gathered on fewer atoms than ESR finds. A real centre that hops or tunnels between like distortions shows their average, and one on another of the host's sites may differ.", "approximate_point_group": "Cs", "shells": [{"nucleus": "²⁹Si", "count": 1, "role": "the defect's own", "place_Å": "-0.86 -0.86 0.01", "from_the_nearest_atom_with_the_most_spin_Å": 3.97, "neighbours": "4 N at 1.62 to 1.74 Å", "spin_on_each_atom": {"HSE06": 0.004, "DD-PBE0": 0.004, "r²SCAN": 0.004, "PBEsol": 0.004}, "spin_in_its_sphere_in_HSE06": {"p": 0.001, "d": 0.002}, "isotropic_a_MHz": {"HSE06": -0.92, "DD-PBE0": -1.13, "r²SCAN": -1.32, "PBEsol": -2.01}, "axial_b_MHz": {"HSE06": -0.58, "DD-PBE0": -0.6, "r²SCAN": -0.64, "PBEsol": -0.63}, "principal_values_in_HSE06_MHz": [-2.09, -0.49, -0.19], "axis_of_b_in_HSE06": "0.35 0.35 0.87"}, {"nucleus": "¹⁴N", "count": 1, "role": "the one with the most spin in HSE06", "place_Å": "1.86 1.86 1.00", "neighbours": "3 B at 1.52 Å", "spin_on_each_atom": {"HSE06": 0.713, "DD-PBE0": 0.703, "r²SCAN": 0.669, "PBEsol": 0.531}, "spin_in_its_sphere_in_HSE06": {"s": 0.029, "p": 0.506}, "isotropic_a_MHz": {"HSE06": 55.8, "DD-PBE0": 54.0, "r²SCAN": 71.1, "PBEsol": 35.5}, "core's_part_of_a_in_HSE06_MHz": -37.7, "axial_b_MHz": {"HSE06": 38.0, "DD-PBE0": 37.5, "r²SCAN": 36.2, "PBEsol": 28.2}, "principal_values_in_HSE06_MHz": [132, 17.8, 17.8], "axis_of_b_in_HSE06": "0.58 0.58 0.57", "quadrupole_coupling_eQVzz/h_MHz": {"HSE06": 2.92, "DD-PBE0": 2.84, "r²SCAN": 2.48, "PBEsol": 1.3}, "η_in_HSE06": 0.01}, {"nucleus": "¹¹B", "count": 2, "place_Å": "2.67 0.85 1.80", "from_the_nearest_atom_with_the_most_spin_Å": 1.52, "neighbours": "4 N at 1.52 to 1.58 Å", "spin_on_each_atom": {"HSE06": -0.007, "DD-PBE0": -0.007, "r²SCAN": -0.009, "PBEsol": -0.001}, "spin_in_its_sphere_in_HSE06": {"s": -0.004, "p": -0.014}, "isotropic_a_MHz": {"HSE06": -20.6, "DD-PBE0": -20.0, "r²SCAN": -23.1, "PBEsol": -12.9}, "core's_part_of_a_in_HSE06_MHz": 2.22, "axial_b_MHz": {"HSE06": 3.09, "DD-PBE0": 3.06, "r²SCAN": 2.81, "PBEsol": 2.34}, "principal_values_in_HSE06_MHz": [-24.1, -23.3, -14.4], "axis_of_b_in_HSE06": "-0.51 0.70 -0.51", "quadrupole_coupling_eQVzz/h_MHz": {"HSE06": 0.42, "DD-PBE0": 0.42, "r²SCAN": 0.45, "PBEsol": 0.45}, "η_in_HSE06": 0.64}, {"nucleus": "¹¹B", "count": 1, "place_Å": "2.66 2.66 -0.02", "from_the_nearest_atom_with_the_most_spin_Å": 1.52, "neighbours": "4 N at 1.52 to 1.59 Å", "spin_on_each_atom": {"HSE06": -0.007, "DD-PBE0": -0.007, "r²SCAN": -0.01, "PBEsol": -0.002}, "spin_in_its_sphere_in_HSE06": {"s": -0.004, "p": -0.014}, "isotropic_a_MHz": {"HSE06": -20.2, "DD-PBE0": -19.6, "r²SCAN": -22.8, "PBEsol": -12.8}, "core's_part_of_a_in_HSE06_MHz": 2.24, "axial_b_MHz": {"HSE06": 3.09, "DD-PBE0": 3.05, "r²SCAN": 2.77, "PBEsol": 2.23}, "principal_values_in_HSE06_MHz": [-23.6, -22.9, -14.0], "axis_of_b_in_HSE06": "-0.50 -0.50 0.70", "quadrupole_coupling_eQVzz/h_MHz": {"HSE06": 0.48, "DD-PBE0": 0.49, "r²SCAN": 0.52, "PBEsol": 0.51}, "η_in_HSE06": 0.38}, {"nucleus": "¹⁴N", "count": 1, "place_Å": "3.58 3.58 0.90", "from_the_nearest_atom_with_the_most_spin_Å": 2.43, "neighbours": "4 B at 1.56 to 1.59 Å", "spin_on_each_atom": {"HSE06": 0.042, "DD-PBE0": 0.042, "r²SCAN": 0.043, "PBEsol": 0.039}, "spin_in_its_sphere_in_HSE06": {"s": 0.004, "p": 0.032}, "isotropic_a_MHz": {"HSE06": 8.81, "DD-PBE0": 8.66, "r²SCAN": 9.38, "PBEsol": 6.64}, "core's_part_of_a_in_HSE06_MHz": -2.44, "axial_b_MHz": {"HSE06": 2.71, "DD-PBE0": 2.71, "r²SCAN": 2.79, "PBEsol": 2.4}, "principal_values_in_HSE06_MHz": [14.2, 6.14, 6.06], "axis_of_b_in_HSE06": "0.67 0.67 0.31", "quadrupole_coupling_eQVzz/h_MHz": {"HSE06": 0.14, "DD-PBE0": 0.14, "r²SCAN": 0.13, "PBEsol": 0.08}, "η_in_HSE06": 0.08}, {"nucleus": "¹⁴N", "count": 2, "place_Å": "1.77 3.58 2.71", "from_the_nearest_atom_with_the_most_spin_Å": 2.43, "neighbours": "4 B at 1.56 to 1.58 Å", "spin_on_each_atom": {"HSE06": 0.042, "DD-PBE0": 0.042, "r²SCAN": 0.044, "PBEsol": 0.04}, "spin_in_its_sphere_in_HSE06": {"s": 0.004, "p": 0.032}, "isotropic_a_MHz": {"HSE06": 8.67, "DD-PBE0": 8.53, "r²SCAN": 9.34, "PBEsol": 6.71}, "core's_part_of_a_in_HSE06_MHz": -2.44, "axial_b_MHz": {"HSE06": 2.71, "DD-PBE0": 2.71, "r²SCAN": 2.82, "PBEsol": 2.48}, "principal_values_in_HSE06_MHz": [14.1, 6.0, 5.92], "axis_of_b_in_HSE06": "0.31 0.67 0.67", "quadrupole_coupling_eQVzz/h_MHz": {"HSE06": 0.14, "DD-PBE0": 0.14, "r²SCAN": 0.13, "PBEsol": 0.08}, "η_in_HSE06": 0.06}, {"nucleus": "¹⁴N", "count": 2, "place_Å": "-0.12 1.85 -0.98", "from_the_nearest_atom_with_the_most_spin_Å": 2.8, "neighbours": "3 B at 1.47 to 1.48 Å", "spin_on_each_atom": {"HSE06": 0.038, "DD-PBE0": 0.04, "r²SCAN": 0.051, "PBEsol": 0.09}, "spin_in_its_sphere_in_HSE06": {"s": 0.002, "p": 0.028}, "isotropic_a_MHz": {"HSE06": 5.32, "DD-PBE0": 5.35, "r²SCAN": 6.72, "PBEsol": 7.87}, "core's_part_of_a_in_HSE06_MHz": -2.0, "axial_b_MHz": {"HSE06": 2.27, "DD-PBE0": 2.37, "r²SCAN": 2.94, "PBEsol": 4.62}, "principal_values_in_HSE06_MHz": [9.86, 3.06, 3.05], "axis_of_b_in_HSE06": "0.67 -0.32 0.67", "quadrupole_coupling_eQVzz/h_MHz": {"HSE06": -3.05, "DD-PBE0": -3.04, "r²SCAN": -2.94, "PBEsol": -2.38}, "η_in_HSE06": 0.06}, {"nucleus": "¹⁴N", "count": 1, "place_Å": "-0.01 -0.01 1.09", "from_the_nearest_atom_with_the_most_spin_Å": 2.64, "neighbours": "2 B at 1.47 Å and 1 Si at 1.62 Å", "spin_on_each_atom": {"HSE06": 0.031, "DD-PBE0": 0.031, "r²SCAN": 0.03, "PBEsol": 0.025}, "spin_in_its_sphere_in_HSE06": {"s": 0.002, "p": 0.022}, "isotropic_a_MHz": {"HSE06": 5.37, "DD-PBE0": 5.17, "r²SCAN": 4.86, "PBEsol": 1.81}, "core's_part_of_a_in_HSE06_MHz": -1.58, "axial_b_MHz": {"HSE06": 1.9, "DD-PBE0": 1.89, "r²SCAN": 1.84, "PBEsol": 1.4}, "principal_values_in_HSE06_MHz": [9.17, 3.48, 3.47], "axis_of_b_in_HSE06": "0.70 0.70 -0.14", "quadrupole_coupling_eQVzz/h_MHz": {"HSE06": -2.49, "DD-PBE0": -2.5, "r²SCAN": -2.51, "PBEsol": -2.43}, "η_in_HSE06": 0.41}], "agreement_between_methods": {"about": "Each is against HSE06. The overlap is 1 − Σ|s − s′|/Σ(|s| + |s′|) over all atoms, and is 1 where their spins are the same. The counts and the mean are over the shells above that have a principal value of 5 MHz or more in HSE06, and the mean is of the changes' sizes, in the principal value whose axis lies nearest to that of HSE06's largest. DD-PBE0 has nearly HSE06's share of exact exchange in this host, so their agreement is little test.", "DD-PBE0": {"overlap_of_the_atoms'_spins": 0.99, "shells_with_the_same_sign_of_a": "7 of 7", "same_strongest_shell": true, "mean_change_in_the_largest_principal_value_percent": 2}, "r²SCAN": {"overlap_of_the_atoms'_spins": 0.95, "shells_with_the_same_sign_of_a": "7 of 7", "same_strongest_shell": true, "mean_change_in_the_largest_principal_value_percent": 11}, "PBEsol": {"overlap_of_the_atoms'_spins": 0.81, "shells_with_the_same_sign_of_a": "7 of 7", "same_strongest_shell": true, "mean_change_in_the_largest_principal_value_percent": 37}}, "host_crystal": {"space_group": "F-43m", "primitive_cell_Å": ["1.8049 -1.8049 0.0000", "-1.8049 0.0000 -1.8049", "1.8049 1.8049 0.0000"], "supercell_matrix": [[-3, 0, 3], [-3, 0, -3], [-3, -6, -3]], "nearest_image_Å": 10.8}, "run_times": ["a rough start in PBEsol or PBEsol+U, an HSE06 relaxation, and the couplings in HSE06 and then in the three other methods, in VASP (215 atoms): 2,313 s on 16 vCPUs (AMD EPYC)."]}